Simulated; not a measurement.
{"formula": "Fr2NaPuI6", "space_group": "Fm-3m", "property": "band gap", "method": {"name": "HSE06, without phonons or spin–orbit coupling", "program": "dft", "known_error": "We have no test on such magnets, and in our tests on four magnetic dioxides of actinides HSE06 missed the measured gap by 0.3 eV on average."}, "notes": ["Whether the gap is direct is judged in the zone of the magnetic cell, which is twice as large as the crystal's primitive cell and folds its bands.", "Spin–orbit coupling, which is left out, splits a partly filled f shell, and may change this gap markedly.", "The remaining notes are on the crystal's structure and ground state.", "Nearly all the compounds of Fr from which the hull is built are copies of like elements' compounds, so a missing competing phase is likelier than usual.", "A partly filled 5f shell has several states in r²SCAN, and a calculation can end in one that is up to 0.1 eV per atom above the lowest, with another gap and another ranking of the magnetic orders.", "r²SCAN puts the filled 5f levels of plutonium too high and the empty ones too low, so the real gap may be much wider than r²SCAN's, as it was by 1.5 to 2 eV in our tests of three dioxides.", "r²SCAN+rVV10 can choose the wrong magnetic order, or give one to a crystal that really has none."], "caution": "The crystal's structure or ground state is in some doubt; see the notes after the results.", "values": {"band_gap_eV": 3.0, "gap_type": "indirect", "least_direct_gap_eV": 3.05, "band_gap_with_spin_orbit_eV": null}, "structure": {"cell": {"a": 12.252}, "sites": [["Fr", "8c", 0.25, 0.25, 0.25], ["Na", "4a", 0, 0, 0], ["Pu", "4b", 0.5, 0.5, 0.5], ["I", "24e", 0.2502, 0, 0]], "relaxed_in": "r²SCAN+rVV10", "starting_structure": "a guess, made by putting other elements into another crystal's structure, with its cell estimated from like compounds, by learned potentials and a fit to DFT's volumes"}, "ground_state": {"method": "r²SCAN+rVV10", "program": "dft", "energy_above_hull_meV_per_atom": 0, "band_gap_eV": 1.07, "band_gap_with_spin_orbit_eV": 0.8, "magnetic_order": "antiferromagnetic", "kind_of_order_is_decided_in_this_method": false}, "notes_on_the_results": {"notes": ["HSE06 with spin–orbit coupling isn't set up here for magnets. The change that the coupling makes in r²SCAN+rVV10 would leave a gap of 2.73 eV, but what it does to this partly filled shell there needn't hold in HSE06.", "The remaining notes are on the crystal's structure and ground state.", "The ground state's moments on plutonium are the spins alone, without the orbital moments that spin–orbit coupling brings. The real moments on plutonium, and their order, may be quite different, or they may vanish.", "The magnetic order is undecided, since the states that were compared may fill their orbitals differently.", "The ground state's band edges weren't searched for again with spin–orbit coupling, so its gap with that may be too wide."]}, "run_times": {"this_property": ["HSE06 single point with band energies, 2 runs (20 atoms, 4 k-points, bands at 2 k-points, spin-polarised): 9.4 to 17 min each on 32 vCPUs (Intel Xeon).", "PBEsol+U single point, 2 runs (20 atoms, 3 k-points, spin-polarised): 1.8 to 2.6 min each on 4 vCPUs (Intel Xeon).", "PBEsol+U search for the lowest filling of the orbitals (20 atoms, 3 k-points, spin-polarised, light settings): 14 min on 4 vCPUs (Intel Xeon).", "Together these used 15 vCPU-hours."]}}